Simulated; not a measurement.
{"formula": "Sc3Au4Al7", "space_group": "C2/m", "property": "orbital make-up of the electronic states", "method": {"name": "r²SCAN, with Löwdin's projections of the states", "program": "our DFT code", "known_error": "In our tests on 61 crystals, our DFT code and VASP agreed within 0.05 eV on a centre and 1 point on a share nine times in ten, but another choice of orbitals often changes a share by 10 to 60% of itself, and typically moves a centre by 0.1 eV, or by 0.3 for an early metal's d and 0.7 for a metal's p."}, "notes": ["Our DFT code projects the states on free atoms' orbitals, made orthogonal by Löwdin's method, and our own script averages over energy, so counts and shares are approximate.", "A shell's centre is the mean energy of the middle 80% of its filled states, over all its element's atoms, and its marks are the means around their 10% and 90% points. Its count includes its share of the bonds, so a formally empty shell has one too.", "Energies are from the Fermi level, and states are counted down to −12 eV, or −17 for Sc 3d and Al 3p. A shell may have gaps between its marks, so its centre is a mean and needn't be a level. Weight in a distant band can pull a mark far out, and the centre too.", "Densities of states are of both spins, and are converged to about 5%, except beside narrow peaks and in dips. Those at the Fermi level are averaged over about 0.1 eV, so beside a steep edge they take in its tail.", "The rest of the states lies in shells that aren't named, such as most elements' outer s, or in no orbital, as between the atoms. Most metals' empty p shells aren't projected on, so their neighbours' counts and shares take in part of that weight.", "The d shell of Sc is wide enough to take in part of the neighbours' states, so its weight in the filled states and at the Fermi level can be too high.", "These states are calculated without spin–orbit coupling, which would split Au 5d."], "structure": {"cell": {"a": 15.569, "b": 4.17, "c": 9.54, "beta": 126.67}, "sites": [["Sc", "2a", 0, 0, 0], ["Sc", "4i", 0.3099, 0, 0.3104], ["Au", "4i", 0.1225, 0, 0.8435], ["Au", "4i", 0.3457, 0, 0.7327], ["Al", "2c", 0, 0, 0.5], ["Al", "4i", 0.1556, 0, 0.4282], ["Al", "4i", 0.3224, 0, 0.9694], ["Al", "4i", 0.4944, 0, 0.6955]], "relaxed_in": "r²SCAN", "starting_structure": "a calculated one from the Alexandria database"}, "values": {"filled_shells": {"Sc 3d": {"electrons_per_atom": 1.9, "centre_eV": -1.9, "lower_mark_eV": -6.2, "upper_mark_eV": -0.3}, "Au 5d": {"electrons_per_atom": 9.5, "centre_eV": -6.0, "lower_mark_eV": -7.0, "upper_mark_eV": -4.7}, "Al 3p": {"electrons_per_atom": 2.4, "centre_eV": -3.73, "lower_mark_eV": -7.9, "upper_mark_eV": -0.7}}, "states_at_the_fermi_level_per_eV_per_atom": 0.32, "mean_states_per_eV_per_atom_in_ranges_from_the_fermi_level": {"−1.5 to 0 eV": 0.44, "−0.3 to 0 eV": 0.37, "0 to 0.3 eV": 0.39, "0 to 1.5 eV": 0.44}, "shares_at_the_fermi_level_percent": {"Sc 3d": 46, "Al 3p": 32, "Au 5d": 5, "the rest": 17}, "states_at_the_fermi_level_per_eV_per_atom_of_its_element": {"Sc 3d": 0.68, "Au 5d": 0.059, "Al 3p": 0.2}}, "ground_state": {"method": "r²SCAN", "program": "our DFT code", "energy_above_hull_meV_per_atom": 7, "magnetic_order": "none"}, "notes_on_the_results": {"notes": ["Within 1.5 eV of the Fermi level the density of states, per eV and atom and averaged over about 0.1 eV, is highest (0.68) at +1.45 eV. Within 1.5 eV of the Fermi level it is lowest (0.32) at the Fermi level."]}, "run_times": {"this_property": ["Our DFT code, r²SCAN single point with density of states (14 atoms, 9×9×9 k-mesh, 17×17×17 k-mesh for the density of states): 2.7 min on 16 vCPUs (AMD EPYC)."]}}